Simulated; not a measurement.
{"material": "amorphous Ta₀.₉Sc₀.₁O₂.₀₆N₀.₂₃ on GaN", "family": "amorphous insulators on GaN and silicon carbide", "design": {"channel": "GaN", "host": "Ta", "guest": "Sc", "share": 0.1, "nitrogen": 0.1}, "what": "one periodic stack of amorphous Ta₀.₉Sc₀.₁O₂.₀₆N₀.₂₃ and GaN(0001), with two interfaces", "formula": "Ga120Sc3Ta29H18N128O74", "method": "Quenched from the melt with the learned potential PET-MAD, and partly relaxed in r²SCAN with the channel's inner planes held. The barriers use this stack's line-up, HSE06 edges for the channel, and dielectric-dependent PBE0 edges for the vibrating glass. The channel is two mirrored halves, whose backs are capped with hydrogen and face each other across a gap.", "check_against_measurements": {"summary": "Barriers for holes were compared with 18 photoemission values from three groups, mostly of simple oxides on GaN. A change of insulator within one group's values was 0.63 eV off, against 1.03 eV for predicting no change, but among the metal oxides alone it was hardly better than predicting no change. Barriers for electrons failed the same check (1.6 eV off, no better than no change), and oxynitrides, the interface's own dipole and the other properties are unchecked.", "properties": {"barrier for holes": {"bar": "missed, with an error in a change of 0.63 eV, where 0.5 was allowed and predicting no change gives 1.03", "least_change_taken_as_resolved": "0.65 eV"}}, "failed": {"barrier for electrons": "an error in a change of 1.63 eV, against a bar of 0.50 and 1.60 for predicting no change"}}, "known_limit": "Against 12 measured cases on GaN and SiC, ten of this method's conduction edges were within about 0.8 eV, as often high as low. MgO's was about 3 eV too low, and that of an oxide of Al and Ti 1.5 eV too high. So a change in the barrier for electrons between insulators was no better than predicting none.", "caveats": ["By our own rule, a cell is partly crystallised if its cations' strongest Bragg peak is over half a perfect crystal's. Glassy ones have 0.15 to 0.4 of it, and some lie between.", "The hybrid's gaps of these glasses can miss those of real films by about 2 eV either way. Silica's is 9.9 eV against a measured 8.9 (Afanas'ev and Stesmans, 2000), and MgO's barriers on GaN are 2.3 eV for holes and 0.1 for electrons, against a measured 1.2 and 2.8 (Supardan and colleagues, 2019)."], "against_photoemission": "This very pair wasn't compared. In the check's Ta₂O₅ on GaN, the insulator's conduction edge over the channel's valence edge is 0.78 eV above one group's measured value, and the barrier for holes is 0.44 eV above one group's measured value. Nitrogen moves the valence edge, and this design may miss by another amount.", "quench_ps": 13.8, "partly_crystallised": false, "strongest_bragg_peak_of_the_cations": 0.271, "barriers_ev": {"electrons": 1.316, "holes": 0.476}, "r2scan_gap_at_one_k_point_ev": 1.948, "largest_force_left_ev_angstrom": 0.094, "structure_from_learned_potential": {"lattice_angstrom": [[9.567, 5.524, 0.0], [-9.567, 5.524, 0.0], [0.0, 0.0, 46.173]], "sites_fractional": [["Ga", 0.0043, 0.5032, 0.6054], ["Ga", 0.1675, 0.8385, 0.6046], ["Ga", 0.0033, 0.0021, 0.6091], ["Ga", 0.1692, 0.3344, 0.6065], ["Ga", 0.3367, 0.6727, 0.6057], ["Ga", 0.3342, 0.1697, 0.6068], ["Ga", 0.5024, 0.5008, 0.6077], ["Ga", 0.6667, 0.8368, 0.6079], ["Ga", 0.5008, 0.0038, 0.6058], ["Ga", 0.6653, 0.333, 0.6081], ["Ga", 0.8359, 0.6738, 0.608], ["Ga", 0.8385, 0.1732, 0.6086], ["N", 0.1695, 0.6711, 0.5923], ["N", 0.3347, 0.0044, 0.5928], ["N", 0.1658, 0.1668, 0.5932], ["N", 0.3362, 0.5039, 0.5944], ["N", 0.5026, 0.837, 0.5924], ["N", 0.5013, 0.3351, 0.5929], ["N", 0.6673, 0.6701, 0.5944], ["N", 0.8363, 0.0036, 0.5956], ["N", 0.6713, 0.1701, 0.594], ["N", 0.8343, 0.5035, 0.5953], ["N", 0.0001, 0.8375, 0.5928], ["N", 0.0034, 0.3363, 0.5927], ["Ga", 0.1672, 0.6671, 0.5505], ["Ga", 0.3337, 0.001, 0.5508], ["Ga", 0.1661, 0.166, 0.5513], ["Ga", 0.3339, 0.5002, 0.5515], ["Ga", 0.5007, 0.8338, 0.5508], ["Ga", 0.5001, 0.3334, 0.5513], ["Ga", 0.6666, 0.6672, 0.5518], ["Ga", 0.8342, 0.0007, 0.5523], ["Ga", 0.6679, 0.1675, 0.5516], ["Ga", 0.833, 0.5005, 0.5519], ["Ga", 0.9995, 0.8342, 0.551], ["Ga", 0.0003, 0.3331, 0.551], ["N", 0.0, 0.5, 0.5376], ["N", 0.1667, 0.8333, 0.5376], ["N", 0.0, 0.0, 0.5376], ["N", 0.1667, 0.3333, 0.5376], ["N", 0.3333, 0.6667, 0.5376], ["N", 0.3333, 0.1667, 0.5376], ["N", 0.5, 0.5, 0.5376], ["N", 0.6667, 0.8333, 0.5376], ["N", 0.5, 0.0, 0.5376], ["N", 0.6667, 0.3333, 0.5376], ["N", 0.8333, 0.6667, 0.5376], ["N", 0.8333, 0.1667, 0.5376], ["Ga", 0.0, 0.5, 0.4952], ["Ga", 0.1667, 0.8333, 0.4952], ["Ga", 0.0, 0.0, 0.4952], ["Ga", 0.1667, 0.3333, 0.4952], ["Ga", 0.3333, 0.6667, 0.4952], ["Ga", 0.3333, 0.1667, 0.4952], ["Ga", 0.5, 0.5, 0.4952], ["Ga", 0.6667, 0.8333, 0.4952], ["Ga", 0.5, 0.0, 0.4952], ["Ga", 0.6667, 0.3333, 0.4952], ["Ga", 0.8333, 0.6667, 0.4952], ["Ga", 0.8333, 0.1667, 0.4952], ["N", 0.1667, 0.6667, 0.4813], ["N", 0.3333, 1.0, 0.4813], ["N", 0.1667, 0.1667, 0.4813], ["N", 0.3333, 0.5, 0.4813], ["N", 0.5, 0.8333, 0.4813], ["N", 0.5, 0.3333, 0.4813], ["N", 0.6667, 0.6667, 0.4813], ["N", 0.8333, 1.0, 0.4813], ["N", 0.6667, 0.1667, 0.4813], ["N", 0.8333, 0.5, 0.4813], ["N", 0.0, 0.8333, 0.4813], ["N", 1.0, 0.3333, 0.4813], ["Ga", 0.1667, 0.6667, 0.4389], ["Ga", 0.3333, 1.0, 0.4389], ["Ga", 0.1667, 0.1667, 0.4389], ["Ga", 0.3333, 0.5, 0.4389], ["Ga", 0.5, 0.8333, 0.4389], ["Ga", 0.5, 0.3333, 0.4389], ["Ga", 0.6667, 0.6667, 0.4389], ["Ga", 0.8333, 1.0, 0.4389], ["Ga", 0.6667, 0.1667, 0.4389], ["Ga", 0.8333, 0.5, 0.4389], ["Ga", 0.0, 0.8333, 0.4389], ["Ga", 1.0, 0.3333, 0.4389], ["N", 0.0, 0.5, 0.4251], ["N", 0.1667, 0.8333, 0.4251], ["N", 0.0, 0.0, 0.4251], ["N", 0.1667, 0.3333, 0.4251], ["N", 0.3333, 0.6667, 0.4251], ["N", 0.3333, 0.1667, 0.4251], ["N", 0.5, 0.5, 0.4251], ["N", 0.6667, 0.8333, 0.4251], ["N", 0.5, 0.0, 0.4251], ["N", 0.6667, 0.3333, 0.4251], ["N", 0.8333, 0.6667, 0.4251], ["N", 0.8333, 0.1667, 0.4251], ["Ga", 0.0, 0.5, 0.3827], ["Ga", 0.1667, 0.8333, 0.3827], ["Ga", 0.0, 0.0, 0.3827], ["Ga", 0.1667, 0.3333, 0.3827], ["Ga", 0.3333, 0.6667, 0.3827], ["Ga", 0.3333, 0.1667, 0.3827], ["Ga", 0.5, 0.5, 0.3827], ["Ga", 0.6667, 0.8333, 0.3827], ["Ga", 0.5, 0.0, 0.3827], ["Ga", 0.6667, 0.3333, 0.3827], ["Ga", 0.8333, 0.6667, 0.3827], ["Ga", 0.8333, 0.1667, 0.3827], ["N", 0.1667, 0.6667, 0.3688], ["N", 0.3333, 1.0, 0.3688], ["N", 0.1667, 0.1667, 0.3688], ["N", 0.3333, 0.5, 0.3688], ["N", 0.5, 0.8333, 0.3688], ["N", 0.5, 0.3333, 0.3688], ["N", 0.6667, 0.6667, 0.3688], ["N", 0.8333, 1.0, 0.3688], ["N", 0.6667, 0.1667, 0.3688], ["N", 0.8333, 0.5, 0.3688], ["N", 0.0, 0.8333, 0.3688], ["N", 1.0, 0.3333, 0.3688], ["H", 0.3333, 1.0, 0.3467], ["H", 0.1667, 0.1667, 0.3467], ["H", 0.3333, 0.5, 0.3467], ["H", 0.5, 0.8333, 0.3467], ["H", 0.6667, 0.6667, 0.3467], ["H", 0.6667, 0.1667, 0.3467], ["H", 0.8333, 0.5, 0.3467], ["H", 0.0, 0.8333, 0.3467], ["H", 1.0, 0.3333, 0.3467], ["Ga", 0.997, 0.4986, 0.0021], ["Ga", 0.1661, 0.8388, 0.9982], ["Ga", 0.0022, 0.002, 0.9998], ["Ga", 0.1683, 0.3405, 0.0006], ["Ga", 0.3302, 0.6697, 0.9996], ["Ga", 0.3423, 0.1922, 0.9998], ["Ga", 0.4918, 0.4866, 0.0019], ["Ga", 0.6622, 0.8323, 0.9998], ["Ga", 0.4956, 0.0006, 0.9991], ["Ga", 0.6689, 0.3335, 0.0016], ["Ga", 0.8328, 0.6673, 0.0011], ["Ga", 0.8335, 0.1652, 0.0007], ["N", 0.164, 0.6708, 0.0133], ["N", 0.3308, 0.0107, 0.0116], ["N", 0.1663, 0.1718, 0.0132], ["N", 0.3345, 0.507, 0.0146], ["N", 0.4964, 0.8345, 0.0136], ["N", 0.5112, 0.3346, 0.0177], ["N", 0.6608, 0.6622, 0.0122], ["N", 0.8326, 0.9979, 0.0131], ["N", 0.6651, 0.1633, 0.0135], ["N", 0.833, 0.5018, 0.0145], ["N", 0.9999, 0.8347, 0.0142], ["N", 0.9981, 0.3319, 0.0149], ["Ga", 0.1668, 0.6678, 0.056], ["Ga", 0.3329, 0.0017, 0.0551], ["Ga", 0.1668, 0.1672, 0.056], ["Ga", 0.3334, 0.5014, 0.0565], ["Ga", 0.4993, 0.8334, 0.056], ["Ga", 0.5012, 0.3329, 0.0582], ["Ga", 0.6657, 0.6659, 0.0558], ["Ga", 0.8336, 0.9998, 0.0559], ["Ga", 0.666, 0.1658, 0.0561], ["Ga", 0.833, 0.5001, 0.0567], ["Ga", 0.0009, 0.8337, 0.0562], ["Ga", 0.9999, 0.3328, 0.0567], ["N", 0.0, 0.5, 0.0701], ["N", 0.1667, 0.8333, 0.0701], ["N", 0.0, 0.0, 0.0701], ["N", 0.1667, 0.3333, 0.0701], ["N", 0.3333, 0.6667, 0.0701], ["N", 0.3333, 0.1667, 0.0701], ["N", 0.5, 0.5, 0.0701], ["N", 0.6667, 0.8333, 0.0701], ["N", 0.5, 0.0, 0.0701], ["N", 0.6667, 0.3333, 0.0701], ["N", 0.8333, 0.6667, 0.0701], ["N", 0.8333, 0.1667, 0.0701], ["Ga", 0.0, 0.5, 0.1125], ["Ga", 0.1667, 0.8333, 0.1125], ["Ga", 0.0, 0.0, 0.1125], ["Ga", 0.1667, 0.3333, 0.1125], ["Ga", 0.3333, 0.6667, 0.1125], ["Ga", 0.3333, 0.1667, 0.1125], ["Ga", 0.5, 0.5, 0.1125], ["Ga", 0.6667, 0.8333, 0.1125], ["Ga", 0.5, 0.0, 0.1125], ["Ga", 0.6667, 0.3333, 0.1125], ["Ga", 0.8333, 0.6667, 0.1125], ["Ga", 0.8333, 0.1667, 0.1125], ["N", 0.1667, 0.6667, 0.1264], ["N", 0.3333, 1.0, 0.1264], ["N", 0.1667, 0.1667, 0.1264], ["N", 0.3333, 0.5, 0.1264], ["N", 0.5, 0.8333, 0.1264], ["N", 0.5, 0.3333, 0.1264], ["N", 0.6667, 0.6667, 0.1264], ["N", 0.8333, 1.0, 0.1264], ["N", 0.6667, 0.1667, 0.1264], ["N", 0.8333, 0.5, 0.1264], ["N", 0.0, 0.8333, 0.1264], ["N", 1.0, 0.3333, 0.1264], ["Ga", 0.1667, 0.6667, 0.1687], ["Ga", 0.3333, 1.0, 0.1687], ["Ga", 0.1667, 0.1667, 0.1687], ["Ga", 0.3333, 0.5, 0.1687], ["Ga", 0.5, 0.8333, 0.1687], ["Ga", 0.5, 0.3333, 0.1687], ["Ga", 0.6667, 0.6667, 0.1687], ["Ga", 0.8333, 1.0, 0.1687], ["Ga", 0.6667, 0.1667, 0.1687], ["Ga", 0.8333, 0.5, 0.1687], ["Ga", 0.0, 0.8333, 0.1687], ["Ga", 1.0, 0.3333, 0.1687], ["N", 0.0, 0.5, 0.1826], ["N", 0.1667, 0.8333, 0.1826], ["N", 0.0, 0.0, 0.1826], ["N", 0.1667, 0.3333, 0.1826], ["N", 0.3333, 0.6667, 0.1826], ["N", 0.3333, 0.1667, 0.1826], ["N", 0.5, 0.5, 0.1826], ["N", 0.6667, 0.8333, 0.1826], ["N", 0.5, 0.0, 0.1826], ["N", 0.6667, 0.3333, 0.1826], ["N", 0.8333, 0.6667, 0.1826], ["N", 0.8333, 0.1667, 0.1826], ["Ga", 0.0, 0.5, 0.225], ["Ga", 0.1667, 0.8333, 0.225], ["Ga", 0.0, 0.0, 0.225], ["Ga", 0.1667, 0.3333, 0.225], ["Ga", 0.3333, 0.6667, 0.225], ["Ga", 0.3333, 0.1667, 0.225], ["Ga", 0.5, 0.5, 0.225], ["Ga", 0.6667, 0.8333, 0.225], ["Ga", 0.5, 0.0, 0.225], ["Ga", 0.6667, 0.3333, 0.225], ["Ga", 0.8333, 0.6667, 0.225], ["Ga", 0.8333, 0.1667, 0.225], ["N", 0.1667, 0.6667, 0.2389], ["N", 0.3333, 1.0, 0.2389], ["N", 0.1667, 0.1667, 0.2389], ["N", 0.3333, 0.5, 0.2389], ["N", 0.5, 0.8333, 0.2389], ["N", 0.5, 0.3333, 0.2389], ["N", 0.6667, 0.6667, 0.2389], ["N", 0.8333, 1.0, 0.2389], ["N", 0.6667, 0.1667, 0.2389], ["N", 0.8333, 0.5, 0.2389], ["N", 0.0, 0.8333, 0.2389], ["N", 1.0, 0.3333, 0.2389], ["H", 0.3333, 1.0, 0.261], ["H", 0.1667, 0.1667, 0.261], ["H", 0.3333, 0.5, 0.261], ["H", 0.5, 0.8333, 0.261], ["H", 0.6667, 0.6667, 0.261], ["H", 0.6667, 0.1667, 0.261], ["H", 0.8333, 0.5, 0.261], ["H", 0.0, 0.8333, 0.261], ["H", 1.0, 0.3333, 0.261], ["O", 0.1641, 0.3175, 0.6465], ["O", 0.2162, 0.4452, 0.9101], ["Ta", 0.8191, 0.0597, 0.7644], ["O", 0.647, 0.8351, 0.9604], ["O", 0.2311, 0.2037, 0.7559], ["Ta", 0.9383, 0.2523, 0.8377], ["O", 0.6893, 0.1815, 0.9085], ["Ta", 0.1161, 0.0084, 0.7427], ["O", 0.1354, 0.3553, 0.8275], ["O", 0.1617, 0.7015, 0.8547], ["O", 0.0841, 0.2438, 0.6952], ["O", 0.0127, 0.814, 0.753], ["O", 0.2828, 0.0152, 0.755], ["O", 0.6858, 0.8612, 0.8805], ["Ta", 0.0254, 0.3422, 0.6715], ["O", 0.413, 0.6382, 0.7513], ["O", 0.7018, 0.1595, 0.7574], ["O", 0.5109, 0.4831, 0.6471], ["O", 0.0191, 0.6985, 0.6901], ["O", 0.3496, 0.2955, 0.8081], ["Ta", 0.6522, 0.7545, 0.7297], ["O", 0.3976, 0.3505, 0.9725], ["Ta", 0.0223, 0.6007, 0.8838], ["O", 0.8167, 0.8182, 0.7035], ["N", 0.4691, 0.8153, 0.9095], ["O", 0.758, 0.2375, 0.8467], ["Ta", 0.8037, 0.3033, 0.9393], ["N", 0.6671, 0.8688, 0.7631], ["Ta", 0.1903, 0.5594, 0.8299], ["Ta", 0.8899, 0.9361, 0.8791], ["O", 0.0175, 0.9868, 0.9603], ["Ta", 0.9869, 0.8294, 0.9391], ["O", 0.5974, 0.7979, 0.821], ["O", 0.6824, 0.334, 0.9608], ["O", 0.8526, 0.722, 0.6467], ["Ta", 0.0181, 0.673, 0.7772], ["O", 0.3518, 0.5495, 0.8041], ["O", 0.34, 0.7071, 0.6462], ["O", 0.5105, 0.7479, 0.7034], ["O", 0.3244, 0.983, 0.9066], ["O", 0.5209, 0.5846, 0.9245], ["Ta", 0.2835, 0.1274, 0.8871], ["Ta", 0.4747, 0.7418, 0.7901], ["O", 0.6131, 0.2778, 0.7105], ["O", 0.4592, 0.9715, 0.9601], ["O", 0.2934, 0.6687, 0.9591], ["Ta", 0.194, 0.1738, 0.6754], ["O", 0.148, 0.8189, 0.6444], ["Ta", 0.1436, 0.5099, 0.9371], ["Ta", 0.176, 0.6927, 0.6668], ["O", 0.8571, 0.6854, 0.9609], ["N", 0.8551, 0.5181, 0.7497], ["Ta", 0.5419, 0.3724, 0.6727], ["O", 0.3218, 0.8135, 0.6944], ["Ta", 0.7716, 0.6209, 0.8382], ["O", 0.3233, 0.1778, 0.6461], ["O", 0.4004, 0.0766, 0.8058], ["O", 0.018, 0.4464, 0.8555], ["O", 0.146, 0.822, 0.8024], ["Ta", 0.5128, 0.871, 0.6693], ["Ta", 0.7162, 0.1824, 0.7178], ["Ta", 0.3776, 0.4291, 0.8372], ["O", 0.3129, 0.2135, 0.9223], ["Ta", 0.3712, 0.1926, 0.7778], ["N", 0.1175, 0.0045, 0.7003], ["O", 0.421, 0.8615, 0.765], ["O", 0.8868, 0.3389, 0.7006], ["O", 0.1445, 0.5321, 0.6927], ["O", 0.9528, 0.4346, 0.9107], ["O", 0.486, 0.2205, 0.8729], ["O", 0.8728, 0.8152, 0.8494], ["O", 0.8488, 0.6201, 0.8031], ["O", 0.1763, 0.3841, 0.9618], ["Sc", 0.9913, 0.5413, 0.7183], ["N", 0.5752, 0.5221, 0.8397], ["O", 0.9896, 0.7349, 0.9025], ["O", 0.4889, 0.9914, 0.645], ["O", 0.1534, 0.8326, 0.9564], ["O", 0.6742, 0.516, 0.6958], ["O", 0.0501, 0.5136, 0.6447], ["O", 0.8787, 0.2177, 0.6476], ["O", 0.0243, 0.0024, 0.65], ["O", 0.3656, 0.2912, 0.6946], ["O", 0.0711, 0.5517, 0.8002], ["O", 0.3438, 0.7601, 0.8174], ["O", 0.2211, 0.9923, 0.8533], ["O", 0.6391, 0.3186, 0.6474], ["Ta", 0.9566, 0.8339, 0.6776], ["Ta", 0.335, 0.7406, 0.7346], ["N", 0.6351, 0.6005, 0.7479], ["O", 0.828, 0.8439, 0.9169], ["O", 0.8299, 0.1775, 0.96], ["O", 0.9744, 0.4639, 0.9622], ["O", 0.845, 0.1035, 0.725], ["Ta", 0.5996, 0.1449, 0.8711], ["Sc", 0.4964, 0.793, 0.8596], ["Sc", 0.3427, 0.3946, 0.9341], ["O", 0.346, 0.5787, 0.8574], ["O", 0.2947, 0.2864, 0.8663], ["O", 0.9693, 0.0258, 0.763], ["O", 0.6406, 0.8494, 0.6473], ["N", 0.1489, 0.6575, 0.7471], ["N", 0.4792, 0.9695, 0.8546], ["Ta", 0.3442, 0.8565, 0.9306], ["O", 0.0726, 0.0162, 0.895], ["O", 0.9222, 0.1101, 0.8624], ["O", 0.8401, 0.5432, 0.8644], ["Ta", 0.6118, 0.7753, 0.9225], ["Ta", 0.6724, 0.4574, 0.7374], ["Ta", 0.3008, 0.9204, 0.829], ["O", 0.8793, 0.1694, 0.8015], ["O", 0.1778, 0.6734, 0.9126], ["O", 0.6055, 0.0213, 0.6965], ["O", 0.546, 0.3155, 0.7639]]}, "structure_after_r2scan": {"lattice_angstrom": [[9.567, 5.524, 0.0], [-9.567, 5.524, 0.0], [0.0, 0.0, 46.173]], "sites_fractional": [["Ga", 0.0018, 0.4999, 0.6056], ["Ga", 0.1656, 0.8358, 0.6048], ["Ga", 0.0009, 0.9984, 0.6096], ["Ga", 0.167, 0.3312, 0.6071], ["Ga", 0.3342, 0.6697, 0.6059], ["Ga", 0.3325, 0.1678, 0.608], ["Ga", 0.4996, 0.4983, 0.608], ["Ga", 0.6645, 0.8336, 0.6079], ["Ga", 0.4983, 0.0003, 0.6071], ["Ga", 0.6629, 0.3311, 0.6087], ["Ga", 0.8334, 0.6706, 0.6079], ["Ga", 0.8362, 0.1702, 0.6085], ["N", 0.1671, 0.6682, 0.5924], ["N", 0.3334, 0.0028, 0.5934], ["N", 0.1644, 0.1639, 0.5938], ["N", 0.3336, 0.501, 0.5945], ["N", 0.5004, 0.8346, 0.5927], ["N", 0.4989, 0.3328, 0.5933], ["N", 0.6647, 0.6669, 0.5943], ["N", 0.8345, 0.0008, 0.5956], ["N", 0.6682, 0.1674, 0.5945], ["N", 0.8322, 0.5006, 0.5953], ["N", 0.9984, 0.835, 0.5929], ["N", 0.0019, 0.3338, 0.5928], ["Ga", 0.1669, 0.6669, 0.5507], ["Ga", 0.3339, 0.0012, 0.5513], ["Ga", 0.1662, 0.1656, 0.5517], ["Ga", 0.3335, 0.4999, 0.5517], ["Ga", 0.5004, 0.8338, 0.5511], ["Ga", 0.4998, 0.3331, 0.5515], ["Ga", 0.6661, 0.6667, 0.5519], ["Ga", 0.834, 0.0003, 0.5524], ["Ga", 0.6672, 0.167, 0.552], ["Ga", 0.8326, 0.5, 0.552], ["Ga", 0.9994, 0.834, 0.5512], ["Ga", 0.0003, 0.3329, 0.5511], ["N", 0.0, 0.5, 0.5376], ["N", 0.1667, 0.8333, 0.5376], ["N", 0.0, 0.0, 0.5376], ["N", 0.1667, 0.3333, 0.5376], ["N", 0.3333, 0.6667, 0.5376], ["N", 0.3333, 0.1667, 0.5376], ["N", 0.5, 0.5, 0.5376], ["N", 0.6667, 0.8333, 0.5376], ["N", 0.5, 0.0, 0.5376], ["N", 0.6667, 0.3333, 0.5376], ["N", 0.8333, 0.6667, 0.5376], ["N", 0.8333, 0.1667, 0.5376], ["Ga", 0.0, 0.5, 0.4952], ["Ga", 0.1667, 0.8333, 0.4952], ["Ga", 0.0, 0.0, 0.4952], ["Ga", 0.1667, 0.3333, 0.4952], ["Ga", 0.3333, 0.6667, 0.4952], ["Ga", 0.3333, 0.1667, 0.4952], ["Ga", 0.5, 0.5, 0.4952], ["Ga", 0.6667, 0.8333, 0.4952], ["Ga", 0.5, 0.0, 0.4952], ["Ga", 0.6667, 0.3333, 0.4952], ["Ga", 0.8333, 0.6667, 0.4952], ["Ga", 0.8333, 0.1667, 0.4952], ["N", 0.1667, 0.6667, 0.4813], ["N", 0.3333, 1.0, 0.4813], ["N", 0.1667, 0.1667, 0.4813], ["N", 0.3333, 0.5, 0.4813], ["N", 0.5, 0.8333, 0.4813], ["N", 0.5, 0.3333, 0.4813], ["N", 0.6667, 0.6667, 0.4813], ["N", 0.8333, 1.0, 0.4813], ["N", 0.6667, 0.1667, 0.4813], ["N", 0.8333, 0.5, 0.4813], ["N", 0.0, 0.8333, 0.4813], ["N", 1.0, 0.3333, 0.4813], ["Ga", 0.1667, 0.6667, 0.4389], ["Ga", 0.3333, 1.0, 0.4389], ["Ga", 0.1667, 0.1667, 0.4389], ["Ga", 0.3333, 0.5, 0.4389], ["Ga", 0.5, 0.8333, 0.4389], ["Ga", 0.5, 0.3333, 0.4389], ["Ga", 0.6667, 0.6667, 0.4389], ["Ga", 0.8333, 1.0, 0.4389], ["Ga", 0.6667, 0.1667, 0.4389], ["Ga", 0.8333, 0.5, 0.4389], ["Ga", 0.0, 0.8333, 0.4389], ["Ga", 1.0, 0.3333, 0.4389], ["N", 0.0, 0.5, 0.4251], ["N", 0.1667, 0.8333, 0.4251], ["N", 0.0, 0.0, 0.4251], ["N", 0.1667, 0.3333, 0.4251], ["N", 0.3333, 0.6667, 0.4251], ["N", 0.3333, 0.1667, 0.4251], ["N", 0.5, 0.5, 0.4251], ["N", 0.6667, 0.8333, 0.4251], ["N", 0.5, 0.0, 0.4251], ["N", 0.6667, 0.3333, 0.4251], ["N", 0.8333, 0.6667, 0.4251], ["N", 0.8333, 0.1667, 0.4251], ["Ga", 0.0, 0.5, 0.3827], ["Ga", 0.1667, 0.8333, 0.3827], ["Ga", 0.0, 0.0, 0.3827], ["Ga", 0.1667, 0.3333, 0.3827], ["Ga", 0.3333, 0.6667, 0.3827], ["Ga", 0.3333, 0.1667, 0.3827], ["Ga", 0.5, 0.5, 0.3827], ["Ga", 0.6667, 0.8333, 0.3827], ["Ga", 0.5, 0.0, 0.3827], ["Ga", 0.6667, 0.3333, 0.3827], ["Ga", 0.8333, 0.6667, 0.3827], ["Ga", 0.8333, 0.1667, 0.3827], ["N", 0.1667, 0.6667, 0.3688], ["N", 0.3333, 1.0, 0.3688], ["N", 0.1667, 0.1667, 0.3688], ["N", 0.3333, 0.5, 0.3688], ["N", 0.5, 0.8333, 0.3688], ["N", 0.5, 0.3333, 0.3688], ["N", 0.6667, 0.6667, 0.3688], ["N", 0.8333, 1.0, 0.3688], ["N", 0.6667, 0.1667, 0.3688], ["N", 0.8333, 0.5, 0.3688], ["N", 0.0, 0.8333, 0.3688], ["N", 1.0, 0.3333, 0.3688], ["H", 0.3333, 1.0, 0.3467], ["H", 0.1667, 0.1667, 0.3467], ["H", 0.3333, 0.5, 0.3467], ["H", 0.5, 0.8333, 0.3467], ["H", 0.6667, 0.6667, 0.3467], ["H", 0.6667, 0.1667, 0.3467], ["H", 0.8333, 0.5, 0.3467], ["H", 0.0, 0.8333, 0.3467], ["H", 1.0, 0.3333, 0.3467], ["Ga", 0.9981, 0.4968, 0.0016], ["Ga", 0.1672, 0.8371, 0.9974], ["Ga", 0.0029, 0.9996, 0.9997], ["Ga", 0.1682, 0.3373, 0.0008], ["Ga", 0.3316, 0.667, 0.9993], ["Ga", 0.3428, 0.1891, 0.9995], ["Ga", 0.492, 0.4834, 0.001], ["Ga", 0.6624, 0.8285, 0.9996], ["Ga", 0.496, 0.9971, 0.9992], ["Ga", 0.6698, 0.3319, 0.0017], ["Ga", 0.8347, 0.6665, 0.0003], ["Ga", 0.8341, 0.1633, 0.0012], ["N", 0.1656, 0.6694, 0.013], ["N", 0.3318, 0.0085, 0.0114], ["N", 0.1671, 0.1694, 0.0134], ["N", 0.3355, 0.5043, 0.0143], ["N", 0.4975, 0.8317, 0.0138], ["N", 0.5113, 0.3328, 0.0176], ["N", 0.662, 0.6592, 0.0123], ["N", 0.8327, 0.995, 0.0131], ["N", 0.6651, 0.161, 0.0137], ["N", 0.8346, 0.5008, 0.0143], ["N", 0.0019, 0.8332, 0.0141], ["N", 0.9989, 0.3306, 0.0151], ["Ga", 0.1668, 0.6678, 0.0556], ["Ga", 0.3328, 0.0015, 0.0549], ["Ga", 0.1668, 0.1669, 0.0559], ["Ga", 0.3338, 0.5013, 0.0563], ["Ga", 0.4994, 0.8329, 0.0559], ["Ga", 0.5012, 0.333, 0.058], ["Ga", 0.6658, 0.6652, 0.0555], ["Ga", 0.8335, 0.9992, 0.0558], ["Ga", 0.6658, 0.1655, 0.0561], ["Ga", 0.8333, 0.5003, 0.0565], ["Ga", 0.001, 0.8334, 0.056], ["Ga", 0.0, 0.3329, 0.0567], ["N", 0.0, 0.5, 0.0701], ["N", 0.1667, 0.8333, 0.0701], ["N", 0.0, 0.0, 0.0701], ["N", 0.1667, 0.3333, 0.0701], ["N", 0.3333, 0.6667, 0.0701], ["N", 0.3333, 0.1667, 0.0701], ["N", 0.5, 0.5, 0.0701], ["N", 0.6667, 0.8333, 0.0701], ["N", 0.5, 0.0, 0.0701], ["N", 0.6667, 0.3333, 0.0701], ["N", 0.8333, 0.6667, 0.0701], ["N", 0.8333, 0.1667, 0.0701], ["Ga", 0.0, 0.5, 0.1125], ["Ga", 0.1667, 0.8333, 0.1125], ["Ga", 0.0, 0.0, 0.1125], ["Ga", 0.1667, 0.3333, 0.1125], ["Ga", 0.3333, 0.6667, 0.1125], ["Ga", 0.3333, 0.1667, 0.1125], ["Ga", 0.5, 0.5, 0.1125], ["Ga", 0.6667, 0.8333, 0.1125], ["Ga", 0.5, 0.0, 0.1125], ["Ga", 0.6667, 0.3333, 0.1125], ["Ga", 0.8333, 0.6667, 0.1125], ["Ga", 0.8333, 0.1667, 0.1125], ["N", 0.1667, 0.6667, 0.1264], ["N", 0.3333, 1.0, 0.1264], ["N", 0.1667, 0.1667, 0.1264], ["N", 0.3333, 0.5, 0.1264], ["N", 0.5, 0.8333, 0.1264], ["N", 0.5, 0.3333, 0.1264], ["N", 0.6667, 0.6667, 0.1264], ["N", 0.8333, 1.0, 0.1264], ["N", 0.6667, 0.1667, 0.1264], ["N", 0.8333, 0.5, 0.1264], ["N", 0.0, 0.8333, 0.1264], ["N", 1.0, 0.3333, 0.1264], ["Ga", 0.1667, 0.6667, 0.1687], ["Ga", 0.3333, 1.0, 0.1687], ["Ga", 0.1667, 0.1667, 0.1687], ["Ga", 0.3333, 0.5, 0.1687], ["Ga", 0.5, 0.8333, 0.1687], ["Ga", 0.5, 0.3333, 0.1687], ["Ga", 0.6667, 0.6667, 0.1687], ["Ga", 0.8333, 1.0, 0.1687], ["Ga", 0.6667, 0.1667, 0.1687], ["Ga", 0.8333, 0.5, 0.1687], ["Ga", 0.0, 0.8333, 0.1687], ["Ga", 1.0, 0.3333, 0.1687], ["N", 0.0, 0.5, 0.1826], ["N", 0.1667, 0.8333, 0.1826], ["N", 0.0, 0.0, 0.1826], ["N", 0.1667, 0.3333, 0.1826], ["N", 0.3333, 0.6667, 0.1826], ["N", 0.3333, 0.1667, 0.1826], ["N", 0.5, 0.5, 0.1826], ["N", 0.6667, 0.8333, 0.1826], ["N", 0.5, 0.0, 0.1826], ["N", 0.6667, 0.3333, 0.1826], ["N", 0.8333, 0.6667, 0.1826], ["N", 0.8333, 0.1667, 0.1826], ["Ga", 0.0, 0.5, 0.225], ["Ga", 0.1667, 0.8333, 0.225], ["Ga", 0.0, 0.0, 0.225], ["Ga", 0.1667, 0.3333, 0.225], ["Ga", 0.3333, 0.6667, 0.225], ["Ga", 0.3333, 0.1667, 0.225], ["Ga", 0.5, 0.5, 0.225], ["Ga", 0.6667, 0.8333, 0.225], ["Ga", 0.5, 0.0, 0.225], ["Ga", 0.6667, 0.3333, 0.225], ["Ga", 0.8333, 0.6667, 0.225], ["Ga", 0.8333, 0.1667, 0.225], ["N", 0.1667, 0.6667, 0.2389], ["N", 0.3333, 1.0, 0.2389], ["N", 0.1667, 0.1667, 0.2389], ["N", 0.3333, 0.5, 0.2389], ["N", 0.5, 0.8333, 0.2389], ["N", 0.5, 0.3333, 0.2389], ["N", 0.6667, 0.6667, 0.2389], ["N", 0.8333, 1.0, 0.2389], ["N", 0.6667, 0.1667, 0.2389], ["N", 0.8333, 0.5, 0.2389], ["N", 0.0, 0.8333, 0.2389], ["N", 1.0, 0.3333, 0.2389], ["H", 0.3333, 1.0, 0.261], ["H", 0.1667, 0.1667, 0.261], ["H", 0.3333, 0.5, 0.261], ["H", 0.5, 0.8333, 0.261], ["H", 0.6667, 0.6667, 0.261], ["H", 0.6667, 0.1667, 0.261], ["H", 0.8333, 0.5, 0.261], ["H", 0.0, 0.8333, 0.261], ["H", 1.0, 0.3333, 0.261], ["O", 0.1589, 0.3108, 0.647], ["O", 0.2065, 0.4243, 0.91], ["Ta", 0.7956, 0.0278, 0.7649], ["O", 0.6403, 0.8115, 0.9604], ["O", 0.2014, 0.1648, 0.761], ["Ta", 0.9136, 0.2158, 0.8392], ["O", 0.672, 0.1596, 0.9125], ["Ta", 0.091, 0.9765, 0.7445], ["O", 0.1152, 0.3203, 0.8285], ["O", 0.1445, 0.6682, 0.854], ["O", 0.0744, 0.2317, 0.6955], ["O", 0.991, 0.7815, 0.7541], ["O", 0.2601, 0.9819, 0.7542], ["O", 0.6788, 0.8216, 0.8789], ["Ta", 0.0206, 0.335, 0.6713], ["O", 0.396, 0.5994, 0.7483], ["O", 0.6757, 0.1255, 0.7573], ["O", 0.4947, 0.4744, 0.6476], ["O", 0.0063, 0.6871, 0.6896], ["O", 0.3447, 0.2616, 0.8101], ["Ta", 0.6202, 0.7061, 0.7293], ["O", 0.3984, 0.3441, 0.9718], ["Ta", 0.0082, 0.5757, 0.8839], ["O", 0.7958, 0.7878, 0.7041], ["N", 0.4792, 0.8106, 0.9094], ["O", 0.7317, 0.1717, 0.8547], ["Ta", 0.7968, 0.2892, 0.9394], ["N", 0.6443, 0.8369, 0.7591], ["Ta", 0.1666, 0.5208, 0.829], ["Ta", 0.8834, 0.9053, 0.8783], ["O", 0.0194, 0.9833, 0.9605], ["Ta", 0.9939, 0.8311, 0.9379], ["O", 0.5807, 0.7695, 0.8175], ["O", 0.6832, 0.3293, 0.9614], ["O", 0.8426, 0.7108, 0.6466], ["Ta", 0.9969, 0.6373, 0.7771], ["O", 0.3362, 0.5112, 0.8028], ["O", 0.3314, 0.6955, 0.6465], ["O", 0.4844, 0.7163, 0.7012], ["O", 0.3563, 0.9816, 0.905], ["O", 0.5112, 0.5628, 0.9239], ["Ta", 0.2775, 0.1055, 0.8859], ["Ta", 0.4524, 0.7029, 0.7876], ["O", 0.6073, 0.2608, 0.7095], ["O", 0.4564, 0.9533, 0.9608], ["O", 0.2934, 0.6583, 0.9589], ["Ta", 0.178, 0.1571, 0.6769], ["O", 0.1464, 0.8145, 0.6444], ["Ta", 0.1418, 0.4977, 0.9371], ["Ta", 0.1696, 0.6867, 0.6667], ["O", 0.8643, 0.6882, 0.9608], ["N", 0.8336, 0.4881, 0.7487], ["Ta", 0.516, 0.3538, 0.6718], ["O", 0.3104, 0.8032, 0.695], ["Ta", 0.7576, 0.5886, 0.8384], ["O", 0.3263, 0.1791, 0.6478], ["O", 0.3759, 0.033, 0.8058], ["O", 0.9917, 0.4128, 0.8546], ["O", 0.1193, 0.783, 0.8033], ["Ta", 0.5079, 0.8553, 0.6698], ["Ta", 0.7085, 0.1651, 0.7184], ["Ta", 0.3646, 0.4013, 0.8362], ["O", 0.3004, 0.1844, 0.9221], ["Ta", 0.3515, 0.1533, 0.7785], ["N", 0.0968, 0.9869, 0.7017], ["O", 0.3956, 0.8175, 0.7623], ["O", 0.8805, 0.322, 0.7003], ["O", 0.1405, 0.5255, 0.6933], ["O", 0.9496, 0.416, 0.9111], ["O", 0.476, 0.1902, 0.8705], ["O", 0.8671, 0.7838, 0.8487], ["O", 0.8284, 0.5733, 0.8037], ["O", 0.1758, 0.3733, 0.962], ["Sc", 0.9703, 0.5226, 0.7168], ["N", 0.5608, 0.5016, 0.8412], ["O", 0.9781, 0.7067, 0.9037], ["O", 0.4822, 0.9782, 0.6461], ["O", 0.1585, 0.8327, 0.9556], ["O", 0.6291, 0.4961, 0.6989], ["O", 0.0416, 0.5061, 0.6453], ["O", 0.8743, 0.2112, 0.6474], ["O", 0.019, 0.9935, 0.6504], ["O", 0.3466, 0.2682, 0.697], ["O", 0.0518, 0.5132, 0.7988], ["O", 0.3206, 0.7197, 0.8149], ["O", 0.2058, 0.9565, 0.8552], ["O", 0.6323, 0.3187, 0.6479], ["Ta", 0.9404, 0.8185, 0.6785], ["Ta", 0.3088, 0.6987, 0.7317], ["N", 0.6179, 0.5714, 0.7536], ["O", 0.8227, 0.8306, 0.9177], ["O", 0.8299, 0.1702, 0.961], ["O", 0.9768, 0.4576, 0.9622], ["O", 0.846, 0.0981, 0.7277], ["Ta", 0.5594, 0.0852, 0.8765], ["Sc", 0.4877, 0.7556, 0.857], ["Sc", 0.3317, 0.3701, 0.9328], ["O", 0.3282, 0.5481, 0.8561], ["O", 0.2822, 0.2599, 0.8671], ["O", 0.9409, 0.9866, 0.7656], ["O", 0.6362, 0.8375, 0.6474], ["N", 0.1256, 0.6259, 0.7466], ["N", 0.4512, 0.9205, 0.8539], ["Ta", 0.3486, 0.8409, 0.9303], ["O", 0.0637, 0.9753, 0.8982], ["O", 0.9236, 0.0799, 0.8627], ["O", 0.8243, 0.5159, 0.8663], ["Ta", 0.6108, 0.7533, 0.9223], ["Ta", 0.6474, 0.4293, 0.7383], ["Ta", 0.2781, 0.8783, 0.8296], ["O", 0.8499, 0.1349, 0.8031], ["O", 0.1781, 0.6604, 0.9121], ["O", 0.6077, 0.0018, 0.6971], ["O", 0.522, 0.2777, 0.7631]]}, "definitions": "The barrier for holes is the channel's valence edge less the insulator's, and that for electrons is the insulator's conduction edge less the channel's. By our own rule, the glass's valence edge passes over one filled level for every 20 anions, which in oxides usually puts it 0.2 to 0.7 eV under the highest, and with nitrogen can put it further. Its conduction edge passes over up to as many empty levels that are spread over fewer than ten atoms.", "run_times": ["r²SCAN and HSE06 on the channel's crystal (4 atoms): 11 s on 16 vCPUs (Intel Xeon).", "melt, quench and vibrations of the glass with PET-MAD, 6 runs (99 atoms): 1,465 to 2,096 s each on 4 vCPUs (AMD EPYC, Intel Xeon).", "r²SCAN relaxation of the glass in the DFT code, 6 runs (99 atoms): 204 to 441 s each on 16 vCPUs (AMD EPYC, Intel Xeon).", "levels of the glass in the DFT code, once with HSE06 and twice with dielectric-dependent PBE0, 6 runs (99 atoms): 204 to 468 s each on 16 vCPUs (AMD EPYC, Intel Xeon).", "melt and quench of the insulator on the channel with PET-MAD, 10 runs (282 atoms): 781 to 1,865 s each on 16 vCPUs (AMD EPYC, Intel Xeon).", "r²SCAN relaxation of the stack in the DFT code, 10 runs (372 atoms): 482 to 1,042 s each on 16 vCPUs (AMD EPYC, Intel Xeon)."]}